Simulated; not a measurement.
{"formula": "SrInGe", "space_group": "Pnma", "property": "plasma frequency and Fermi velocity", "method": {"name": "r²SCAN", "program": "The DFT code and BoltzTraP2 26.3.1", "known_error": "In our tests on 28 metals, its plasma frequencies missed the measured ones by 13% in the median and were mostly too high, most of all in the magnets Fe and FeSn, at 1.7 and 2.6 times the measured."}, "notes": ["BoltzTraP2 interpolated the bands from 762 irreducible k-points. The sums over the Fermi surface are at 300 K, without spin–orbit coupling. The plasma frequency is Drude's, unscreened. All electrons are taken to have one mean free path λ, which isn't calculated. Correlations that make electrons heavier are left out."], "caution": "The crystal's structure or ground state is in some doubt; see the notes after the results.", "values": {"plasma_frequency_eV": 3.07, "rms_fermi_velocity_1e5_m_per_s": 6.05, "resistivity_times_mean_free_path_1e-16_ohm_m2": 34.9, "lowest_plasma_frequency_eV": 1.9, "highest_plasma_frequency_eV": 4.03, "resistivity_times_mean_free_path_along_best_axis_1e-16_ohm_m2": 23.3, "resistivity_times_mean_free_path_along_worst_axis_1e-16_ohm_m2": 77.1}, "structure": {"cell": {"a": 7.613, "b": 4.431, "c": 9.691}, "sites": [["Sr", "4c", 0.0172, 0.25, 0.1846], ["In", "4c", 0.1492, 0.25, 0.5694], ["Ge", "4c", 0.2738, 0.25, 0.9029]], "relaxed_in": "r²SCAN", "starting_structure": "a calculated one from the Alexandria database"}, "ground_state": {"method": "r²SCAN", "program": "dft", "energy_above_hull_meV_per_atom": 40, "magnetic_order": "none"}, "notes_on_the_results": {"notes": ["The plasma frequency is 4.03 eV along c, 2.91 along b and 1.90 along a, with a root mean square of 3.07. On their own k-mesh, these sums have 0.27 states per eV and atom at the Fermi level.", "The resistivity times λ is 23.3 × 10⁻¹⁶ Ω m² along c, 33.2 along b and 77.1 along a, with a harmonic mean of 34.9.", "The remaining notes are on the crystal's structure and ground state.", "Another structure of this formula, one built by analogy with a form of SrGaGe, in space group P6_3/mmc, lies 24 meV per atom below the crystal."]}, "run_times": {"this_property": ["r²SCAN single point with band energies, 7 runs (12 atoms, 144 k-points): from 21 s (bands at 126 k-points) to 37 s (bands at 54 k-points) on 16 vCPUs (Intel Xeon), summing to 3.4 min.", "BoltzTraP2, band interpolation and Boltzmann transport, 4 runs (12 atoms, 4 bands): from 5 s (54 irreducible k-points) to 7 s (762 irreducible k-points) on 4 vCPUs (AMD EPYC), summing to 23 s.", "Together these used 55 vCPU-minutes."]}}